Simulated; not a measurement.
{"formula": "Li2La2O2TeSe", "space_group": "P4mm", "property": "electric field gradients and quadrupole couplings", "method": {"name": "r²SCAN", "program": "dft", "known_error": "In our tests on 74 crystals, 83 quadrupole couplings of various elements lay typically 10% from the measured ones, and within 25% four times in five, though small ones can be far off."}, "notes": ["The gradients are for atoms at rest. Vzz is the tensor's principal value of largest size. A coupling is the size of eQVzz/h, for the isotope's tabulated quadrupole moment Q (Stone, IAEA, INDC(NDS)-0833, 2021). A site's number counts its element's sites in the structure's order.", "Spin–orbit coupling is left out, which can move the gradients at and beside Te. In our tests it moved some heavy elements' by next to nothing, and Bi's in Bi₂Se₃ by over half.", "The remaining notes are on the crystal's structure and ground state.", "The gap in r²SCAN is typically 20 to 30% too narrow, by our tests.", "With spin–orbit coupling a gap in r²SCAN is usually too narrow, so it needn't be nearer the real one than the gap without."], "caution": "Some of these results are doubtful; see the notes after them.", "structure": {"cell": {"a": 4.161, "c": 9.403}, "sites": [["Li", "2c", 0.5, 0, 0], ["La", "1a", 0, 0, 0.3524], ["La", "1b", 0.5, 0.5, 0.6045], ["O", "2c", 0.5, 0, 0.4778], ["Te", "1a", 0, 0, 0.8108], ["Se", "1b", 0.5, 0.5, 0.1614]], "relaxed_in": "r²SCAN", "starting_structure": "a calculated one from the Open Quantum Materials Database"}, "values": {"sites": {"Li": {"Vzz_1e21_V_per_m2": 0.053, "asymmetry": 0.08, "isotope": "7Li", "quadrupole_coupling_size_MHz": 0.051, "highest_NQR_line_MHz": 0.026}, "La1": {"Vzz_1e21_V_per_m2": 12.2, "asymmetry": 0.0, "Vzz_axis": "along c", "isotope": "139La", "quadrupole_coupling_size_MHz": 60.8, "highest_NQR_line_MHz": 13.0}, "La2": {"Vzz_1e21_V_per_m2": 10.1, "asymmetry": 0.0, "Vzz_axis": "along c", "isotope": "139La", "quadrupole_coupling_size_MHz": 50.3, "highest_NQR_line_MHz": 10.8}, "O": {"Vzz_1e21_V_per_m2": 0.31, "asymmetry": 0.96, "isotope": "17O", "quadrupole_coupling_size_MHz": 0.19, "highest_NQR_line_MHz": 0.051}, "Te": {"Vzz_1e21_V_per_m2": 5.44, "asymmetry": 0.0}, "Se": {"Vzz_1e21_V_per_m2": -2.93, "asymmetry": 0.0}}}, "ground_state": {"method": "r²SCAN", "program": "dft", "energy_above_hull_meV_per_atom": 6, "magnetic_order": "none"}, "notes_on_the_results": {"notes": ["Where the asymmetry is near 1, Vzz's sign and axis say little."]}, "run_times": {"this_property": ["r²SCAN single point with electric field gradients (8 atoms, 256 k-points): 7 s on 4 vCPUs (AMD EPYC)."]}}